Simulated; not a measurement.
{"formula": "Sr5Ga2", "space_group": "Ibam", "property": "orbital make-up of the electronic states", "method": {"name": "r²SCAN, with Löwdin's projections of the states", "program": "our DFT code", "known_error": "In our tests on 61 crystals, our DFT code and VASP agreed within 0.05 eV on a centre and 1 point on a share nine times in ten, but another choice of orbitals often changes a share by 10 to 60% of itself, and typically moves a centre by 0.1 eV, or by 0.3 for an early metal's d and 0.7 for a metal's p."}, "notes": ["Our DFT code projects the states on free atoms' orbitals, made orthogonal by Löwdin's method, and our own script averages over energy, so counts and shares are approximate.", "A shell's centre is the mean energy of the middle 80% of its filled states, over all its element's atoms, and its marks are the means around their 10% and 90% points. Its count includes its share of the bonds, so a formally empty shell has one too.", "Energies are from the Fermi level, and states are counted down to −17 eV. A shell may have gaps between its marks, so its centre is a mean and needn't be a level. Weight in a distant band can pull a mark far out, and the centre too.", "Densities of states are of both spins, and are converged to about 5%, except beside narrow peaks and in dips. Those at the Fermi level are averaged over about 0.1 eV, so beside a steep edge they take in its tail.", "The rest of the states lies in shells that aren't named, such as most elements' outer s, or in no orbital, as between the atoms. Most metals' empty p shells aren't projected on, so their neighbours' counts and shares take in part of that weight.", "The empty d shell of Sr is projected on for the shares, and not for the counts.", "The d shell of Sr is wide enough to take in part of the neighbours' states, so its weight at the Fermi level can be too high."], "caution": "The crystal's structure or ground state is in some doubt; see the notes after the results.", "structure": {"cell": {"a": 8.053, "b": 16.908, "c": 7.634}, "sites": [["Sr", "4a", 0, 0, 0.25], ["Sr", "8g", 0, 0.2286, 0.25], ["Sr", "8j", 0.138, 0.4169, 0], ["Ga", "8j", 0.246, 0.1203, 0]], "relaxed_in": "r²SCAN", "starting_structure": "a guess, made by putting other elements into another crystal's structure, and relaxing or resizing it with learned potentials"}, "values": {"filled_shells": {"Ga 4s": {"electrons_per_atom": 1.7, "centre_eV": -5.47, "lower_mark_eV": -5.8, "upper_mark_eV": -4.0}, "Ga 4p": {"electrons_per_atom": 3.7, "centre_eV": -0.82, "lower_mark_eV": -1.9, "upper_mark_eV": -0.2}}, "states_at_the_fermi_level_per_eV_per_atom": 0.16, "mean_states_per_eV_per_atom_in_ranges_from_the_fermi_level": {"−1.5 to 0 eV": 0.78, "−0.3 to 0 eV": 0.77, "0 to 0.3 eV": 0.16, "0 to 1.5 eV": 0.77}, "shares_at_the_fermi_level_percent": {"Ga 4p": 45, "Sr 4d": 44, "the rest": 11}, "states_at_the_fermi_level_per_eV_per_atom_of_its_element": {"Sr 4d": 0.097, "Ga 4s": 0.002, "Ga 4p": 0.25}}, "ground_state": {"method": "r²SCAN", "program": "our DFT code", "energy_above_hull_meV_per_atom": 40, "magnetic_order": "none"}, "notes_on_the_results": {"notes": ["Within 1.5 eV of the Fermi level the density of states, per eV and atom and averaged over about 0.1 eV, is highest (1.52) at −0.40 eV. It stays above half of that from −0.83 to −0.12 eV. Within 1.5 eV of the Fermi level it is lowest (0.11) at +0.05 eV.", "The remaining notes are on the crystal's structure and ground state.", "Another structure of this formula, one from Alexandria in space group C2/c, lies 28 meV per atom below the crystal.", "The ground state's bands, in r²SCAN, touch or overlap only slightly, and that functional can close a real gap."]}, "run_times": {"this_property": ["Our DFT code, r²SCAN single point with density of states, 2 runs (14 atoms, 5×5×5 k-mesh, 10×10×10 k-mesh for the density of states): 93 to 98 s each on 16 vCPUs (Intel Xeon).", "Of these, the runs added for the analysis of the shells (methods run: r²SCAN) used 25 vCPU-minutes.", "Of these, the runs added for the analysis of the Fermi level (methods run: r²SCAN) used 26 vCPU-minutes.", "A calculation may also rest on runs that weren't added for it."]}}